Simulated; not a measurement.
{"formula": "CaTiO3", "space_group": "R-3c", "property": "effective masses", "method": {"name": "r²SCAN without spin–orbit coupling or phonons, as the bare bands' conductivity masses, averaged over each edge's carriers at 300 K", "program": "The DFT code and BoltzTraP2 26.3.1", "known_error": "In our tests against HSE06 with spin–orbit coupling, r²SCAN's mean masses were 8% off for the electrons of 12 semiconductors and 13% off for the holes of nine, which were mostly too light."}, "notes": ["A carrier's mass is the harmonic mean over directions.", "The distance to the next band is the least at one k-point, among the states within 0.1 eV of the edge.", "The remaining notes are on the crystal's structure and ground state.", "The gap in r²SCAN is typically 20 to 30% too narrow, by our tests."], "values": {"electron_mass_mₑ": 0.86, "electron_masses_by_direction_mₑ": {"in the ab plane": 0.89, "along c": 0.81}, "electron_density_of_states_mass_mₑ": 3.4, "effective_density_of_conduction_states_at_300_K_per_cm3": 1.6e+20, "conduction_bottom_at": "Γ", "distance_to_the_next_conduction_band_eV": 0.0, "hole_mass_mₑ": 2.5, "hole_masses_by_direction_mₑ": {"in the ab plane": 2.3, "along c": 2.8}, "hole_density_of_states_mass_mₑ": 5.2, "effective_density_of_valence_states_at_300_K_per_cm3": 3e+20, "valence_top_at": "Γ", "distance_to_the_next_valence_band_eV": 0.1}, "structure": {"cell": {"a": 5.427, "c": 13.179}, "sites": [["Ca", "6a", 0, 0, 0.25], ["Ti", "6b", 0, 0, 0], ["O", "18e", 0.431, 0, 0.25]], "relaxed_in": "r²SCAN", "starting_structure": "a calculated one from the Open Quantum Materials Database"}, "ground_state": {"method": "r²SCAN", "program": "dft", "energy_above_hull_meV_per_atom": 14, "magnetic_order": "none"}, "notes_on_the_results": {"notes": ["Two bands meet at the conduction bottom.", "The remaining notes are on the crystal's structure and ground state.", "The crystal lies 14 meV per atom above another structure of this formula, a measured one (COD 1567488) in space group Pnma."]}, "run_times": {"this_property": ["r²SCAN single point with band energies, 2 runs (10 atoms, 108 k-points): 8 s (bands at 65 k-points) and 10 s (bands at 163 k-points) on 4 vCPUs (AMD EPYC).", "r²SCAN single point with band energies, 4 runs (10 atoms, 108 k-points): from 5 s (bands at 256 k-points) to 10 s (bands at 320 k-points) on 16 vCPUs (AMD EPYC), summing to 31 s.", "BoltzTraP2, band interpolation and Boltzmann transport (10 atoms, 9 bands, 736 irreducible k-points): 43 s on 4 vCPUs (AMD EPYC).", "Together these used 12 vCPU-minutes."]}}